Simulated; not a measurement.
{"formula": "BaPdSc2Se4", "space_group": "Cmcm", "property": "electric field gradients and quadrupole couplings", "method": {"name": "r²SCAN", "program": "dft", "known_error": "In our tests on 74 crystals, 83 quadrupole couplings of various elements lay typically 10% from the measured ones, and within 25% four times in five, though small ones can be far off."}, "notes": ["The gradients are for atoms at rest. Vzz is the tensor's principal value of largest size. A coupling is the size of eQVzz/h, for the isotope's tabulated quadrupole moment Q (Stone, IAEA, INDC(NDS)-0833, 2021). A site's number counts its element's sites in the structure's order."], "values": {"sites": {"Ba": {"Vzz_1e21_V_per_m2": 4.99, "asymmetry": 0.46, "isotope": "137Ba", "quadrupole_coupling_size_MHz": 28.5, "highest_NQR_line_MHz": 14.7}, "Pd": {"Vzz_1e21_V_per_m2": null}, "Sc": {"Vzz_1e21_V_per_m2": 1.35, "asymmetry": 0.6, "Vzz_axis": "at 74° to its shortest bond (to Se)", "isotope": "45Sc", "quadrupole_coupling_size_MHz": 7.19, "highest_NQR_line_MHz": 1.48}, "Se1": {"Vzz_1e21_V_per_m2": -8.18, "asymmetry": 0.5}, "Se2": {"Vzz_1e21_V_per_m2": -4.96, "asymmetry": 0.76}, "Se3": {"Vzz_1e21_V_per_m2": 9.42, "asymmetry": 0.38}}}, "structure": {"cell": {"a": 4.052, "b": 13.58, "c": 13.927}, "sites": [["Ba", "4c", 0, 0.1227, 0.25], ["Pd", "4c", 0, 0.8421, 0.25], ["Sc", "8f", 0, 0.369, 0.0737], ["Se", "4a", 0, 0, 0], ["Se", "4c", 0, 0.4496, 0.25], ["Se", "8f", 0, 0.2639, 0.6009]], "relaxed_in": "r²SCAN", "starting_structure": "a calculated one from the Alexandria database"}, "ground_state": {"method": "r²SCAN", "program": "dft", "energy_above_hull_meV_per_atom": 101, "magnetic_order": "none"}, "notes_on_the_results": {"notes": ["In 10²¹ V/m², Vzz comes out as +3.83 (asymmetry 0.26) at Pd. That isn't given as a value, since it's what is left of large parts that cancel, on which our codes have disagreed.", "The remaining notes are on the crystal's structure and ground state.", "At its size, the gap in r²SCAN is typically 20 to 40% too narrow, by our tests, and can be under half the real one."]}, "run_times": {"this_property": ["r²SCAN single point with electric field gradients (16 atoms, 96 k-points): 33 s on 4 vCPUs (AMD EPYC)."]}}